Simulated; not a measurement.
{"formula": "MgZnCo4S8", "space_group": "F-43m", "property": "refractive index and optical absorption", "method": {"name": "r²SCAN by independent particles, moved to HSE06's gap, without excitons, local fields, phonons or spin–orbit coupling", "program": "dft"}, "notes": ["The onsets share the error of HSE06's gap. In our tests on eight compounds of Cr, Fe, Co or Ni without moments, HSE06's gap was always wider than the measured one, by 0.5 to 2.3 eV, about as much as it lay above plain r²SCAN's.", "Coordinates of k are in the reciprocal axes of the conventional cell."], "caution": "Some of these results are doubtful; see the notes after them.", "structure": {"cell": {"a": 9.672}, "sites": [["Mg", "4a", 0, 0, 0], ["Zn", "4c", 0.25, 0.25, 0.25], ["Co", "16e", 0.6254, 0.6254, 0.6254], ["S", "16e", 0.3898, 0.3898, 0.3898], ["S", "16e", 0.8576, 0.8576, 0.8576]], "relaxed_in": "r²SCAN", "starting_structure": "a calculated one from the Materials Project"}, "values": {"refractive_index_at_long_wavelengths": 2.99, "electronic_permittivity": 8.93, "refractive_index_at_589_nm": 3.37, "abbe_number": null, "onset_of_direct_absorption_at_1_per_μm_eV": 2.61, "onset_above_band_gap_eV": 0.77, "onset_of_direct_absorption_at_10_per_μm_eV": 2.76, "direct_absorption_at_589_nm_per_μm": 0, "efficiency_of_an_ideal_solar_cell_0.5_μm_thick_by_direct_absorption_percent": 6.8}, "ground_state": {"method": "r²SCAN", "program": "dft", "energy_above_hull_meV_per_atom": 40, "magnetic_order": "none"}, "notes_on_the_results": {"notes": ["The shift to HSE06's gap, of 1.34 eV, is probably set by d or f levels. It would then be false for the other transitions, and this spectrum far from the real one.", "Every transition is moved up by 1.34 eV, which makes the least direct gap 2.61 eV, as in HSE06. The band gap in HSE06 is 1.84 eV, and without phonons nothing is absorbed between the two.", "The transition across r²SCAN's least direct gap, at a point near k = (1, 0.14, 0.11), is weak: its Kane energy 2|p|²/m is 0.04 eV, as a mean over polarisations. The first transition at that point whose mean Kane energy is 1 eV or more lies 1.42 eV higher.", "Up to 10 eV, the mean ε₂, smoothed by 0.1 eV, has peaks of 15 at 3.9 eV and 7.1 at 6.4 eV.", "The index rises by 0.5349 from 656 to 486 nm, for an Abbe number of 4.4, which doesn't count, since the crystal absorbs at or near those wavelengths.", "Sunlight (AM1.5G) offers 18.6 mA/cm² above the band gap of 1.84 eV, of which a film 500 nm thick on a mirror, with no reflection at its front, absorbs 4.9 by direct transitions. With only the radiative loss of a perfect absorber with that gap, a film's efficiency would be 6.8%. With so indirect a gap a real film also absorbs with a phonon's help, as silicon does, and could be far more efficient. That is as uncertain as the absorption near the edge.", "The shift exceeds the gap that it corrects, so the strength of the absorption near the edge is uncertain.", "If this gap lies between the filled and the empty d levels of Co, HSE06 may overstate it, since in pyrite it sets such levels over 1 eV farther apart than GW does (Zhang and Jiang, 2021, Front. Chem. 9, 747972). The onsets would then be too high, and the index too low.", "The remaining notes are on the crystal's structure and ground state.", "At its size, the gap in r²SCAN is typically 20 to 40% too narrow, by our tests, and can be under half the real one."], "on_the_method": {"known_error": "In our test on pyrite, in which so large a shift was set by d levels, this method put the edge of absorption over 1 eV too high."}}, "run_times": {"this_property": ["HSE06 single point with band energies (14 atoms, 4×4×4 k-mesh, bands at 3 k-points): 30 s on 16 vCPUs (AMD EPYC).", "r²SCAN single point with independent-particle optics (14 atoms, 4×4×4 k-mesh, 136 bands, k·p interpolation between the k-points): 41 s on 4 vCPUs (AMD EPYC).", "r²SCAN single point with independent-particle optics (14 atoms, 4×4×4 k-mesh, 1 k-point for the optics, 39 empty bands): 15 s on 4 vCPUs (AMD EPYC).", "Together these used 12 vCPU-minutes."]}}